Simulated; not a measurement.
{"formula": "ZnBeSe2", "space_group": "Pmn2_1", "property": "band gap under pressure", "method": {"name": "r²SCAN, from cells of slightly less and more volume with the shape and atoms relaxed, at 0 K", "program": "dft", "known_error": "In our tests of r²SCAN on nine mostly stiff crystals without moments, the gap's dE/d ln V was on average 1.0 eV from the measured one and its dE/dP 7 meV per GPa, though a soft crystal's error per GPa can be many times that."}, "notes": ["The remaining notes are on the crystal's structure and ground state.", "The gap in r²SCAN is typically 20 to 30% too narrow, by our tests."], "caution": "Some of these results are doubtful; see the notes after them.", "values": {"gap_slope_with_pressure_meV_per_GPa": null, "gap_slope_with_log_volume_eV": null, "least_direct_gap_slope_with_log_volume_eV": null, "hydrostatic_bulk_modulus_GPa": 71.4}, "structure": {"cell": {"a": 3.816, "b": 7.675, "c": 5.412}, "sites": [["Zn", "2a", 0, 0.1361, 0], ["Be", "2a", 0, 0.6157, 0.0029], ["Se", "2a", 0, 0.3917, 0.2704], ["Se", "2a", 0, 0.8602, 0.2243]], "relaxed_in": "r²SCAN", "starting_structure": "a calculated one from the Alexandria database"}, "ground_state": {"method": "r²SCAN", "program": "dft", "energy_above_hull_meV_per_atom": 20, "band_gap_eV": 2.91, "magnetic_order": "none"}, "notes_on_the_results": {"notes": ["With 2% less and more volume (steps of 0.02 in ln V), and the shape and atoms relaxed, the pressure changes by +1.49 and −1.37 GPa, which is a bulk modulus of 71.4 GPa. Each 1% of volume changes a by 0.36%, b by 0.32% and c by 0.32%.", "The r²SCAN gap changes by −52 meV when squeezed and by −48 meV when stretched. Those make no single slope. The squeezed side alone gives a dE/d ln V of 2.60 eV and the stretched side −2.38, and neither counts as a result.", "The least direct gap changes by −52 meV when squeezed and by −48 meV when stretched. Those make no single slope. The squeezed side alone gives a dE/d ln V of 2.60 eV and the stretched side −2.38, and neither counts as a result."]}, "run_times": {"this_property": ["r²SCAN relaxation in a fixed cell, 6 runs (8 atoms, 240 k-points): from 8 s (1 step) to 21 s (3 steps) on 16 vCPUs (AMD EPYC), summing to 88 s.", "r²SCAN single point with band energies, 3 runs (8 atoms, 60 k-points): from 18 s (bands at 57 k-points) to 18 s (bands at 64 k-points) on 4 vCPUs (AMD EPYC), summing to 54 s.", "Together these used 27 vCPU-minutes."]}}